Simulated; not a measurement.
{"formula": "Sc2CoPt", "space_group": "P4/mmm", "property": "magnetic ground state among collinear orders", "method": {"name": "r²SCAN", "program": "dft", "known_error": "On metals of V to Ni other than oxides and halides in our tests, it told rightly whether a magnet has a net moment or is an antiferromagnet in 82 of 96, made strong magnets' net moments 14% too large on average, and gave moments to 13 of 22 that have no magnetic order. Its competing phases and elements may have used any of our builds. Put on one zero, their energies agreed within 0.13 meV per atom in nine of ten, but about one magnetic run in fifty ended in another state."}, "notes": ["The moments are spins alone, and a site's is that within a sphere whose radius is about 0.4 of its atom's shortest bond.", "The values with spin–orbit coupling rest on a further run, with no atom moved and the spins started along c. All the others leave it out.", "The polarisation is averaged over about 0.1 eV.", "Moments that are too large can reverse the polarisation's sign, as they do in iron.", "In our tests r²SCAN made most magnetic metals' net moments too large, a few by over half. A weak moment can be several times too large, and even a large one may not be real."], "caution": "Some of these results are doubtful; see the notes after them.", "structure": {"cell": {"a": 4.524, "c": 3.285}, "sites": [["Sc", "2e", 0, 0.5, 0.5], ["Co", "1a", 0, 0, 0], ["Pt", "1c", 0.5, 0.5, 0]], "relaxed_in": "r²SCAN", "starting_structure": "a calculated one from the Alexandria database"}, "values": {"magnetic_order": "ferromagnetic", "kind_of_order_is_decided_in_this_method": true, "net_moment_μB_per_formula_unit": 0.75, "magnetisation_T": 0.13, "site_moments_μB": {"Sc": -0.18, "Co": 1.5, "Pt": 0.08}, "spin_polarisation_at_fermi_level_percent": 53, "with_spin_orbit": {"sizes_of_spin_moments_μB": {"Sc": 0.18, "Co": 1.5}, "net_spin_moment_μB_per_formula_unit": 0.75}, "without_it_on_the_same_k_points": {"sizes_of_spin_moments_μB": {"Sc": 0.18, "Co": 1.5}, "net_spin_moment_μB_per_formula_unit": 0.74}, "list_of_orders": [{"order": "parallel spins", "energy_meV_per_magnetic_atom": 0}, {"order": "spins opposed in none of the Co–Co pairs at 3.28 Å and all at 4.53 Å", "energy_meV_per_magnetic_atom": 12.4}, {"order": "spins opposed in half of the Co–Co pairs at 3.28 Å and none at 4.53 Å", "energy_meV_per_magnetic_atom": 71}, {"order": "spins opposed in half of the Co–Co pairs at 3.28 Å and all at 4.53 Å", "energy_meV_per_magnetic_atom": 85}, {"order": "spins opposed in all of the Co–Co pairs at 3.28 Å and all at 4.53 Å", "energy_meV_per_magnetic_atom": 91}]}, "ground_state": {"method": "r²SCAN", "program": "dft", "energy_above_hull_meV_per_atom": 0}, "notes_on_the_results": {"notes": ["By their coarse meshes of k-points, the list's energies can be several meV off.", "This is the lowest state found from ten collinear starts. The list's distances and energies, per Co, are from rougher runs with fewer k-points, on the structure relaxed from parallel spins. With the two compared states relaxed and with the full k-points, the best other state lies 9.2 meV per Co higher. The list leaves out further states, from +99 up."]}}